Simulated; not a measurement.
{"formula": "CoAu8", "space_group": "I4/mmm", "property": "magnetic ground state among collinear orders", "method": {"name": "r²SCAN", "program": "dft", "known_error": "On metals of V to Ni other than oxides and halides in our tests, it told rightly whether a magnet has a net moment or is an antiferromagnet in 82 of 96, made strong magnets' net moments 14% too large on average, and gave moments to 13 of 22 that have no magnetic order. Its competing phases and elements may have used any of our builds. Put on one zero, their energies agreed within 0.13 meV per atom in nine of ten, but about one magnetic run in fifty ended in another state."}, "notes": ["The moments are spins alone, and a site's is that within a sphere whose radius is about 0.4 of its atom's shortest bond.", "The values with spin–orbit coupling rest on a further run, with no atom moved and the spins started along c. All the others leave it out.", "r²SCAN puts the magnetic metals Cr, Fe and Co too low in energy beside many of their compounds, so one that has been made can seem unstable, most of all where that element is among its competing phases.", "Plain r²SCAN's moments in the antiferromagnetic metals that we tested were about right where the measured ones are large, but 1 to 2 μB too high where those are about 2 μB or less. Plain r²SCAN also gives moments, small or large, to many metals that have no magnetic order."], "caution": "Some of these results are doubtful; see the notes after them.", "structure": {"cell": {"a": 8.707, "c": 4.042}, "sites": [["Co", "2a", 0, 0, 0], ["Au", "8h", 0.3381, 0.3381, 0], ["Au", "8i", 0.3293, 0, 0]], "relaxed_in": "r²SCAN", "starting_structure": "a calculated one from the Alexandria database"}, "values": {"magnetic_order": "antiferromagnetic", "kind_of_order_is_decided_in_this_method": true, "net_moment_μB_per_formula_unit": 0.0, "site_moments_μB": {"Co": [2.08, -2.08]}, "with_spin_orbit": {"sizes_of_spin_moments_μB": {"Co": 2.08}}, "without_it_on_the_same_k_points": {"sizes_of_spin_moments_μB": {"Co": 2.08}}, "list_of_orders": [{"order": "the ground state's order (spins opposed in half of the Co–Co pairs at 4.03 Å and 1/4 at 6.49 Å)", "energy_meV_per_magnetic_atom": -22}, {"order": "spins opposed in all of the Co–Co pairs at 4.03 Å and half at 6.49 Å", "energy_meV_per_magnetic_atom": -17.6}, {"order": "parallel spins", "energy_meV_per_magnetic_atom": 0}, {"order": "spins opposed in none of the Co–Co pairs at 4.03 Å and half at 6.49 Å", "energy_meV_per_magnetic_atom": 1.5}]}, "ground_state": {"method": "r²SCAN", "program": "dft", "energy_above_hull_meV_per_atom": 52}, "notes_on_the_results": {"notes": ["By their coarse meshes of k-points, the list's energies can be several meV off.", "Spins are opposed in half of the Co–Co pairs at 4.04 Å. The spins form (101) layers 3.7 Å apart, two up and two down.", "This is the lowest state found from six collinear starts. The list's distances and energies, per Co, are from rougher runs with fewer k-points, on the structure relaxed from parallel spins. With the two compared states relaxed and with the full k-points, this state lies 15.3 meV per Co below parallel spins. The list leaves out further states, from +236 up.", "By our own fit to the orders' energies, the Co–Co pairs at 4.03 Å favour opposed spins, yet this order has half of them parallel. So a non-collinear order, which this search leaves out, may be lower."]}}